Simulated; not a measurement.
{"formula": "CsSn", "space_group": "P-43n", "property": "effective masses", "method": {"name": "r²SCAN without spin–orbit coupling or phonons, as the bare bands' conductivity masses, averaged over each edge's carriers at 300 K", "program": "The DFT code and BoltzTraP2 26.3.1", "known_error": "We have no test on bands as narrow as its holes', whose masses depend strongly on the functional, and whose real carriers often hop as small polarons, while in our tests the electrons' masses of 12 semiconductors were 8% off HSE06's."}, "notes": ["The distance to the next band is the least at one k-point, among the states within 0.1 eV of the edge.", "Spin–orbit coupling on its heavy atoms can change the masses markedly.", "The remaining notes are on the crystal's structure and ground state.", "The gap in r²SCAN is typically 20 to 30% too narrow, by our tests."], "caution": "The crystal's structure or ground state is in some doubt; see the notes after the results.", "values": {"electron_mass_mₑ": 2.5, "electron_density_of_states_mass_mₑ": 4.5, "effective_density_of_conduction_states_at_300_K_per_cm3": 2.4e+20, "conduction_bottom_at": "X", "distance_to_the_next_conduction_band_eV": 0.0, "hole_mass_mₑ": 4.0, "hole_density_of_states_mass_mₑ": 8.1, "effective_density_of_valence_states_at_300_K_per_cm3": 5.8e+20, "valence_top_at": "M", "distance_to_the_next_valence_band_eV": 0.0}, "structure": {"cell": {"a": 14.688}, "sites": [["Cs", "8e", 0.1666, 0.1666, 0.1666], ["Cs", "24i", 0.0655, 0.1414, 0.6638], ["Sn", "8e", 0.429, 0.429, 0.429], ["Sn", "24i", 0.0661, 0.4231, 0.6802]], "relaxed_in": "r²SCAN", "starting_structure": "a measured one from the Crystallography Open Database"}, "ground_state": {"method": "r²SCAN", "program": "dft", "energy_above_hull_meV_per_atom": 0, "magnetic_order": "none"}, "notes_on_the_results": {"notes": ["Two bands meet at the conduction bottom, to within 5 meV.", "The valence band comes within 0.02 eV of its top at X too.", "The remaining notes are on the crystal's structure and ground state.", "Its volume ends 5% larger than in the measured structure from which it began, which is beyond the usual error."]}, "run_times": {"this_property": ["r²SCAN single point with band energies, 7 runs (64 atoms, 4 k-points): from 26 s (bands at 1 k-point) to 60 min (bands at 320 k-points) on 16 vCPUs, summing to 2.3 h.", "BoltzTraP2, band interpolation and Boltzmann transport (64 atoms, 34 bands, 204 irreducible k-points): 4 s on 4 vCPUs (Intel Xeon).", "Together these used 36 vCPU-hours."]}}